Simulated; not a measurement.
{"formula": "LaSc3Te6", "space_group": "P2_1/m", "property": "band gap", "method": {"name": "HSE06, without phonons or spin–orbit coupling, but for the values that name the coupling", "program": "dft", "known_error": "In our tests on 27 semiconductors to which it gave under 1 eV, HSE06 missed the measured gap by 0.2 eV on average."}, "notes": ["The change that spin–orbit coupling makes to the gap is from HSE06 made self-consistent with it.", "In our tests on 16 gaps under 4 eV, HSE06 with the coupling was 0.2 eV narrower than measured on average, and it can be 1 eV narrower in an ionic crystal.", "The remaining notes are on the crystal's structure and ground state.", "The ground state's band edges weren't searched for again with spin–orbit coupling, so its gap with that may be too wide. The ground state's two gaps alone don't show whether spin–orbit coupling has inverted the bands."], "caution": "Some of these results are doubtful; see the notes after them.", "values": {"band_gap_eV": 0.49, "gap_type": "direct", "valence_top_at": "Γ", "conduction_bottom_at": "Γ", "least_direct_gap_eV": 0.49, "band_gap_with_spin_orbit_eV": 0.32, "gap_type_with_spin_orbit": "indirect, but nearly direct", "least_direct_gap_with_spin_orbit_eV": 0.34}, "structure": {"cell": {"a": 12.098, "b": 4.25, "c": 12.357, "beta": 109.42}, "sites": [["La", "2e", 0.0519, 0.25, 0.2021], ["Sc", "2e", 0.1568, 0.25, 0.5864], ["Sc", "2e", 0.4434, 0.25, 0.3394], ["Sc", "2e", 0.68, 0.25, 0.001], ["Te", "2e", 0.1259, 0.25, 0.9681], ["Te", "2e", 0.3885, 0.25, 0.5574], ["Te", "2e", 0.4799, 0.25, 0.116], ["Te", "2e", 0.7264, 0.25, 0.77], ["Te", "2e", 0.7962, 0.25, 0.2514], ["Te", "2e", 0.9162, 0.25, 0.5868]], "relaxed_in": "r²SCAN+rVV10", "starting_structure": "a calculated one from the Alexandria database"}, "ground_state": {"method": "r²SCAN+rVV10", "program": "dft", "energy_above_hull_meV_per_atom": 32, "band_gap_eV": 0.22, "band_gap_with_spin_orbit_eV": 0.13, "magnetic_order": "none"}, "notes_on_the_results": {"notes": ["In so narrow a gap the coupling may have inverted the bands, which this calculation doesn't check."]}, "run_times": {"this_property": ["HSE06 single point with band energies, 4 runs (20 atoms, bands at 5 k-points): from 35 s (18 k-points) to 48 s (30 k-points) on 32 vCPUs (AMD EPYC), summing to 2.7 min.", "HSE06 single point with band energies, 2 runs (20 atoms, 8 k-points): 36 s (bands at 5 k-points) and 37 s (bands at 4 k-points) on 16 vCPUs (AMD EPYC).", "HSE06+SOC single point with band energies, 3 runs (20 atoms, 18 k-points): from 4.1 min (bands at 2 k-points) to 5.6 min (bands at 5 k-points) on 32 vCPUs (AMD EPYC), summing to 15 min.", "Together these used 9.7 vCPU-hours."]}}